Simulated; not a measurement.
{"formula": "NaSm2IrO6", "space_group": "P2_1/c", "property": "phonon spectrum", "method": {"name": "harmonic phonons by finite displacements in r²SCAN", "program": "Our DFT code for the forces and phonopy 4.13 for the interpolation, with our own scripts for the force constants and sums", "known_error": "In our tests of r²SCAN on magnetic insulators, mostly with a U, the highest optical frequency at Γ, without any longitudinal shift, was typically 1% from the measured one and at worst 35% (17 crystals), and the entropy, which lacks the spins' part, up to 22% too low (4)."}, "notes": ["The force constants are from frozen waves at 8 distinct wavevectors, on a superlattice that is at least 10 Å across.", "The LO–TO splitting is from Born charges and ε∞ found by perturbation theory in our DFT code with PBEsol+U, on the crystal as relaxed in PBEsol+U, with a U of 2.5 eV on Ir, so the longitudinal modes and the highest frequency are less sure than the rest.", "The sums over the modes are given whether or not the crystal survives to each temperature, and leave out anharmonicity, thermal expansion and the spins' part.", "The sums also lack the part of the 4f electrons that are held in the core.", "An instability between the calculated wavevectors could be missed, as could a weak one to a uniform strain.", "The Debye temperature is that of a Debye spectrum with the same mean frequency, and can lie far from the usual one, which rests on the sound waves.", "The dispersion's lines are in the reciprocal axes of the conventional cell, and run from Γ up to the wave that doubles the primitive cell. A point with * is interpolated, which is least sure for the lowest branches, and can make a real mode imaginary. At ζ = 0 the longitudinal modes have their shift for that direction.", "Wavevectors q are in the reciprocal axes of the conventional cell.", "Our tests of these vibrations against measurement had no crystal with a partly filled 4f shell in the core.", "The values leave out spin–orbit coupling.", "The remaining notes are on the crystal's structure and ground state.", "Sm is calculated as trivalent, with its 4f electrons held in the core, so their moment and levels are left out. Its PAW file is pslibrary's, regenerated with an added f projector that was set by agreement with VASP.", "Sm's empty 4f level may really lie below the conduction band, and narrow the gap.", "The ground state's values with spin–orbit coupling are our DFT code's without it, plus the changes that VASP finds in r²SCAN, since our DFT code can't add it with our PAW files that hold 4f electrons in the core.", "The magnetic orders were compared without spin–orbit coupling, which is strong on Ir, and can change which is lowest.", "r²SCAN can choose the wrong magnetic order, or give one to a crystal that really has none."], "caution": "The crystal's structure or ground state is in some doubt; see the notes after the results.", "structure": {"cell": {"a": 5.448, "b": 5.865, "c": 9.416, "beta": 123.02}, "sites": [["Na", "2a", 0, 0, 0], ["Sm", "4e", 0.2219, 0.0755, 0.7432], ["Ir", "2d", 0.5, 0, 0.5], ["O", "4e", 0.1446, 0.1739, 0.4447], ["O", "4e", 0.2752, 0.7203, 0.4319], ["O", "4e", 0.3878, 0.0523, 0.2633]], "relaxed_in": "r²SCAN", "starting_structure": "a measured one from the Crystallography Open Database"}, "values": {"has_imaginary_modes": false, "highest_frequency_cm-1": 687, "optical_frequencies_at_gamma_cm-1": [69, 91, 92, 95, 103, 112, 119, 123, 132, 133, 142, 144, 153, 153, 168, 214, 228, 233, 238, 240, 264, 265, 272, 277, 285, 286, 293, 296, 300, 314, 325, 339, 362, 364, 364, 372, 379, 405, 417, 431, 436, 442, 467, 476, 511, 531, 560, 562, 567, 572, 578, 582, 592, 614, 618, 636, 687], "frequencies_at_zone_boundary_cm-1": {"q = (0, 0, 1/2)": [48, 48, 59, 59, 81, 81, 99, 99, 110, 110, 131, 131, 144, 144, 157, 157, 164, 164, 210, 210, 231, 231, 243, 243, 269, 269, 277, 277, 299, 299, 314, 314, 329, 329, 336, 336, 368, 368, 379, 379, 427, 427, 431, 431, 453, 453, 497, 497, 547, 547, 570, 570, 578, 578, 588, 588, 616, 616, 673, 673], "q = (1/2, 0, 0)": [61, 72, 75, 81, 85, 88, 90, 94, 97, 108, 117, 123, 144, 148, 156, 162, 166, 166, 169, 170, 212, 227, 231, 252, 257, 268, 288, 290, 292, 298, 311, 312, 324, 326, 350, 363, 367, 371, 386, 391, 412, 419, 425, 438, 468, 469, 491, 497, 541, 552, 556, 564, 572, 586, 602, 608, 633, 646, 666, 677], "q = (0, 1/2, 1/2)": [64, 64, 77, 77, 78, 78, 102, 102, 110, 110, 128, 128, 145, 145, 152, 152, 168, 168, 191, 191, 228, 228, 244, 244, 273, 273, 277, 277, 282, 282, 315, 315, 334, 334, 348, 348, 364, 364, 378, 378, 423, 423, 429, 429, 476, 476, 494, 494, 544, 544, 561, 561, 567, 567, 603, 603, 652, 652, 659, 659], "q = (0, 1/2, 0)": [64, 64, 76, 76, 94, 94, 105, 105, 114, 114, 119, 119, 127, 127, 150, 150, 162, 162, 200, 200, 225, 225, 252, 252, 269, 269, 279, 279, 286, 286, 300, 300, 342, 342, 355, 355, 364, 364, 370, 370, 423, 423, 433, 433, 473, 473, 493, 493, 547, 547, 563, 563, 580, 580, 602, 602, 644, 644, 658, 658], "q = (1/2, 0, 1/2)": [66, 66, 74, 74, 83, 83, 94, 94, 106, 106, 130, 130, 133, 133, 155, 155, 163, 163, 174, 174, 230, 230, 237, 237, 260, 260, 279, 279, 303, 303, 313, 313, 329, 329, 351, 351, 377, 377, 388, 388, 410, 410, 436, 436, 456, 456, 495, 495, 553, 553, 567, 567, 583, 583, 605, 605, 630, 630, 666, 666], "q = (1/2, 1/2, 0)": [67, 67, 73, 73, 87, 87, 89, 89, 112, 112, 119, 119, 139, 139, 147, 147, 157, 157, 168, 168, 220, 220, 234, 234, 267, 267, 273, 273, 303, 303, 331, 331, 334, 334, 358, 358, 377, 377, 387, 387, 403, 403, 428, 428, 473, 473, 493, 493, 548, 548, 574, 574, 602, 602, 613, 613, 622, 622, 651, 651], "q = (1/2, 1/2, 1/2)": [68, 68, 74, 74, 82, 82, 98, 98, 110, 110, 128, 128, 139, 139, 141, 141, 150, 150, 170, 170, 222, 222, 234, 234, 269, 269, 285, 285, 288, 288, 318, 318, 345, 345, 369, 369, 375, 375, 381, 381, 401, 401, 432, 432, 475, 475, 491, 491, 565, 565, 570, 570, 577, 577, 610, 610, 637, 637, 650, 650]}, "dispersion_cm-1": {"(ζ, 0, 0)": {"ζ = 0": [0, 0, 0, 69, 91, 92, 95, 104, 112, 119, 123, 132, 133, 144, 144, 153, 168, 173, 214, 228, 233, 238, 242, 264, 265, 276, 277, 285, 286, 293, 296, 309, 324, 325, 339, 362, 365, 366, 372, 379, 405, 431, 436, 442, 467, 470, 476, 511, 531, 560, 562, 567, 572, 582, 592, 614, 618, 633, 636, 687], "ζ = 1/4*": [45, 47, 73, 77, 82, 86, 96, 98, 102, 115, 120, 135, 136, 147, 151, 154, 157, 167, 188, 201, 227, 235, 236, 245, 265, 266, 279, 284, 299, 307, 314, 316, 319, 323, 340, 363, 365, 372, 377, 387, 410, 413, 433, 444, 467, 469, 482, 504, 537, 560, 562, 563, 572, 591, 597, 602, 624, 636, 658, 677], "ζ = 1/2": [61, 72, 75, 81, 85, 88, 90, 94, 97, 108, 117, 123, 144, 148, 156, 162, 166, 166, 169, 170, 212, 227, 231, 252, 257, 268, 288, 290, 292, 298, 311, 312, 324, 326, 350, 363, 367, 371, 386, 391, 412, 419, 425, 438, 468, 469, 491, 497, 541, 552, 556, 564, 572, 586, 602, 608, 633, 646, 666, 677]}, "(0, ζ, 0)": {"ζ = 0": [0, 0, 0, 69, 91, 93, 95, 103, 112, 119, 123, 133, 133, 142, 148, 153, 153, 178, 214, 233, 237, 238, 240, 265, 265, 272, 277, 285, 286, 293, 296, 300, 314, 329, 348, 364, 365, 372, 379, 387, 405, 417, 431, 436, 445, 476, 485, 511, 531, 562, 567, 572, 578, 582, 592, 597, 614, 636, 662, 687], "ζ = 1/4*": [38, 42, 70, 72, 91, 91, 96, 106, 107, 113, 121, 129, 129, 143, 149, 152, 155, 168, 207, 216, 226, 235, 246, 258, 271, 271, 277, 277, 282, 293, 300, 302, 328, 337, 349, 361, 364, 369, 374, 375, 418, 422, 432, 432, 454, 478, 488, 504, 536, 552, 566, 570, 575, 590, 598, 605, 620, 637, 655, 681], "ζ = 1/2": [64, 64, 76, 76, 94, 94, 105, 105, 114, 114, 119, 119, 127, 127, 150, 150, 162, 162, 200, 200, 225, 225, 252, 252, 269, 269, 279, 279, 286, 286, 300, 300, 342, 342, 355, 355, 364, 364, 370, 370, 423, 423, 433, 433, 473, 473, 493, 493, 547, 547, 563, 563, 580, 580, 602, 602, 644, 644, 658, 658]}, "(0, 0, ζ)": {"ζ = 0": [0, 0, 0, 69, 91, 92, 95, 106, 112, 119, 123, 132, 140, 144, 145, 153, 166, 168, 214, 228, 233, 238, 242, 264, 265, 272, 277, 285, 286, 296, 297, 307, 318, 325, 339, 362, 365, 366, 379, 383, 405, 431, 436, 442, 444, 467, 476, 512, 531, 560, 567, 570, 575, 582, 592, 614, 618, 623, 636, 687], "ζ = 1/4*": [25, 30, 48, 65, 85, 87, 93, 104, 110, 117, 122, 141, 142, 143, 149, 153, 166, 167, 209, 225, 228, 236, 241, 250, 271, 271, 275, 280, 293, 300, 305, 314, 320, 326, 338, 351, 363, 375, 377, 379, 414, 429, 431, 441, 448, 458, 485, 507, 536, 557, 567, 571, 575, 581, 590, 600, 615, 619, 654, 684], "ζ = 1/2": [48, 48, 59, 59, 81, 81, 99, 99, 110, 110, 131, 131, 144, 144, 157, 157, 164, 164, 210, 210, 231, 231, 243, 243, 269, 269, 277, 277, 299, 299, 314, 314, 329, 329, 336, 336, 368, 368, 379, 379, 427, 427, 431, 431, 453, 453, 497, 497, 547, 547, 570, 570, 578, 578, 588, 588, 616, 616, 673, 673]}}, "density_of_states": {"bin_width_cm-1": 40, "percent_of_modes": [0, 6, 11, 10, 5, 6, 7, 7, 6, 7, 6, 4, 3, 4, 7, 5, 4, 0]}, "mean_frequency_cm-1": 322, "mean_frequency_by_element_cm-1": {"Na": 270, "Sm": 125, "Ir": 196, "O": 417}, "debye_temperature_of_the_mean_frequency_K": 617, "widest_gap_cm-1": 19, "branch_groups": [{"branches": 48, "range_cm-1": [0, 512], "kinetic_energy_percent": {"O": 51, "Sm": 25, "Na": 12, "Ir": 11}}, {"branches": 12, "range_cm-1": [531, 687], "kinetic_energy_percent": {"O": 95}}], "zero_point_energy_meV_per_atom": 59.8, "vibrational_free_energy_meV_per_atom": {"50 K": 60, "100 K": 57, "200 K": 47, "298 K": 28, "600 K": -67, "1000 K": -250}, "vibrational_entropy_J_per_K_mol_atoms": {"50 K": 1.9, "100 K": 6.1, "200 K": 14.8, "298 K": 22.0, "600 K": 37.4, "1000 K": 49.6}, "isochoric_heat_capacity_J_per_K_mol_atoms": {"50 K": 3.8, "100 K": 8.9, "200 K": 16.2, "298 K": 19.9, "600 K": 23.4, "1000 K": 24.4}, "isochoric_specific_heat_at_298_K_J_per_g_K": 0.325, "mean_on_site_force_constant_N_per_m": {"Na": 106, "Sm": 186, "Ir": 689, "O": 187}, "rms_displacement_along_one_axis_at_298_K_Å": {"Na": 0.086, "Sm": 0.076, "Ir": 0.059, "O": 0.087}, "rms_displacement_along_one_axis_at_0_K_Å": {"Na": 0.055, "Sm": 0.033, "Ir": 0.026, "O": 0.057}, "rms_displacement_by_axis_at_298_K_Å": {"Na": {"a": 0.09, "b": 0.083, "c": 0.082}, "Sm": {"a": 0.082, "b": 0.068, "c": 0.08}, "Ir": {"a": 0.06, "b": 0.057, "c": 0.06}, "O": {"a": 0.089, "b": 0.081, "c": 0.091}}}, "ground_state": {"method": "r²SCAN", "program": "our DFT code", "energy_above_hull_meV_per_atom": 5, "magnetic_order_without_4f_moments": "antiferromagnetic"}, "notes_on_the_results": {"notes": ["The optical frequencies at Γ are without the shift of the longitudinal modes, which takes none above the highest.", "The zone's boundary is listed only where a wave doubles the cell. The softest mode there has 52% of its kinetic energy on Sm, 30% on Ir and 15% on O, and moves the atoms mostly along a.", "The forces are those of its calculated antiferromagnetic order at 0 K.", "The remaining notes are on the crystal's structure and ground state.", "The ground state's band edges weren't searched for again with spin–orbit coupling, so its gap with that may be too wide.", "Without a U, the gap in r²SCAN of a compound with moments on an open d shell can be several times too narrow.", "By the formula's charges, its Ir has four 5d electrons, and in an octahedron spin–orbit coupling usually leaves such an ion with no moment (J = 0). So the real crystal may well have no moments on Ir, and no order of them. In our tests K₂OsBr₆ and Ba₂YIrO₆ kept their moments even with the coupling, though both are really non-magnetic (Warzanowski et al., doi:10.1103/PhysRevB.108.125120, 2023; and Hammerath et al., arXiv:1707.06027, 2017)."]}, "run_times": {"this_property": ["Our DFT code, r²SCAN single point, 146 runs (spin-polarised): from 49 s (40 atoms, 128 k-points) to 4.4 min (80 atoms, 4×4×4 k-mesh) on 16 vCPUs (AMD EPYC), summing to 6.4 h.", "Our DFT code, PBEsol+U single point, 4 runs (40 atoms, spin-polarised): from 19 s (24 k-points) to 40 s (96 k-points) on 16 vCPUs (AMD EPYC), summing to 1.9 min.", "Our DFT code, PBEsol+U search for the lowest filling of the orbitals (40 atoms, 9 k-points, spin-polarised, light settings): 2.8 min on 4 vCPUs (AMD EPYC).", "Our DFT code, PBEsol+U relaxation (40 atoms, 36 k-points, spin-polarised, 7 steps): 2.5 min on 16 vCPUs (AMD EPYC).", "Our DFT code, PBEsol+U single point with band energies, 2 runs (40 atoms, 80 k-points, spin-polarised): 47 s (bands at 40 k-points) and 91 s (bands at 108 k-points) on 16 vCPUs (AMD EPYC).", "Our DFT code, PBEsol+U DFPT permittivity and Born charges with their ground state (40 atoms, 80 k-points, 96-point k-mesh for the field's response in a reduced basis, spin-polarised): 13 min on 32 vCPUs (Intel Xeon).", "phonopy, phonon spectrum and thermal properties from given force constants (20 atoms): 7 s on 4 vCPUs (AMD EPYC).", "phonopy, phonon density of states from given force constants (20 atoms): 2 s on 4 vCPUs (AMD EPYC).", "phonopy, phonon dispersion from given force constants (20 atoms): 2 s on 4 vCPUs (AMD EPYC).", "Together these used 112 vCPU-hours."]}}